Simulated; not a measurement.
{"material": "AlN with Zn on 16.7% of the cation sites and Ti on 16.7% of the cation sites, stress-free", "series": ["AlN with 8 X on cation sites and 8 Ti on cation sites, in a cell of 48 formula units, stress-free: the element X changes", "AlN with n Zn on cation sites and n Ti on cation sites, in a cell of 48 formula units, stress-free: the number n changes", "AlN with 8 Zn on cation sites and 8 X on cation sites, in a cell of 48 formula units, stress-free: the element X changes"], "method": "Plane-wave PAW DFT in our DFT code, with static nuclei, in a neutral periodic cell of 48 formula units, Al32Zn8Ti8N48. Structures were searched with the learned potential PET-MAD, which also proposed the steps, and relaxed on r²SCAN+rVV10's forces at the k-point (¼, ¼, ¼). Values in r²SCAN, PBEsol and LDA are each relaxed again in that functional, on its own lattice, and HSE06's are single points on the r²SCAN+rVV10 structures. Energies, gaps and charges are taken on four k-points that include Γ, after a search for lower electronic states, which also tries spin in the main method, and in the others if the gap is narrow. A gap is between the last filled and the first empty level there, a defect's included. The smooth cutoff is centred at 570 eV, or 510 eV in HSE06. The cell's size and c/a are free, and it keeps its hexagonal or cubic shape. The cations are in one fixed quasi-random arrangement. Coordinations are Hoppe's effective ones, with their weighted bond lengths. The layered structure is the wurtzite's own cell, relaxed with each column's mean buckling held at zero, so it needn't be a minimum. Rock salt and zinc blende have a quasi-random arrangement of their own. Two cells' levels are lined up by the mean electrostatic potential at their N atoms. There is no vibrational, surface or interface energy.", "known_errors": ["The checks against measurements give mean differences, for r²SCAN+rVV10 unless another method is named. Our marks were set beforehand. A value's is in brackets, and changes between compositions or stresses have to be within 50% of their size, with 80% going the right way.", "The lattice constant a, against AlScN and GaScN films: 0.8% off on 13 values (mark 1%); the changes are 31% off; 9 of 9 go the right way. This met our marks.", "The ratio c/a, against AlScN, AlBN, GaScN and ZnMgO films: 0.9% off on 20 values (mark 1.5%); the changes are 33% off; 12 of 12 go the right way. This met our marks.", "The HSE06 gap, against AlScN, AlBN, AlYN and ZnMgO films: 12% off on 13 values (mark 10%); the changes are 39% off; 7 of 8 go the right way. This missed our marks.", "The dopant's share past which rock salt is lower than wurtzite, against where it first appears in films: 33% off on 4 values (mark 25%). This missed our marks. It's 49% against 35 to 40% in AlScN, 37% against 58% in ZnMgO, and 19% against 30% in AlCrN.", "Other dopants weren't checked, nor the effects of vacancies or strain.", "VASP's r²SCAN+rVV10 differs by 1% on 7 energies (of 339 meV per formula unit on average).", "In undoped crystals, on 33 energies (of 350 meV per formula unit on average), the differences from the RPA are 3% for r²SCAN+rVV10, 5% for r²SCAN, 9% for PBEsol, 6% for LDA and 4% for HSE06.", "A doped cell's stress-free phases are searched twice, the second time harder. So a lower form may remain.", "Another quasi-random arrangement of the dopants changed 36 energies between phases by 5% on average, and 27 meV per formula unit at most."], "energy_over_the_wurtzite_phase_meV_per_formula_unit": {"layered hexagonal (held flat)": {"r²SCAN+rVV10": 151.2, "r²SCAN": 162.7, "PBEsol": 120.6, "LDA": 113.9, "HSE06": 153.7, "methods_agree_on_the_sign": "yes"}, "rock salt": {"r²SCAN+rVV10": 244.1, "r²SCAN": 290.8, "PBEsol": 173.6, "LDA": 156.4, "HSE06": 254.9, "methods_agree_on_the_sign": "yes"}, "zinc blende": {"r²SCAN+rVV10": 21.4, "r²SCAN": 21.9, "PBEsol": 17.9, "LDA": 17.4, "HSE06": 27.4, "methods_agree_on_the_sign": "yes"}}, "lowest_of_these": {"r²SCAN+rVV10": "wurtzite", "r²SCAN": "wurtzite", "PBEsol": "wurtzite", "LDA": "wurtzite", "HSE06": "wurtzite"}, "changes": {"from": "AlN, stress-free", "the layered hexagonal (held flat) phase's energy over the wurtzite phase's, in meV per formula unit": {"r²SCAN+rVV10": -66.2, "r²SCAN": -64.7, "PBEsol": -64.1, "LDA": -67.3, "HSE06": -62.2, "methods_agree_on_the_sign": "yes"}, "the rock salt phase's energy over the wurtzite phase's, in meV per formula unit": {"r²SCAN+rVV10": -56.8, "r²SCAN": -51.4, "PBEsol": -35.1, "LDA": -37.6, "HSE06": -35.5, "methods_agree_on_the_sign": "yes"}, "the zinc blende phase's energy over the wurtzite phase's, in meV per formula unit": {"r²SCAN+rVV10": -26.5, "r²SCAN": -26.4, "PBEsol": -26.6, "LDA": -27.7, "HSE06": -24.9, "methods_agree_on_the_sign": "yes"}, "the wurtzite phase's gap, in eV": {"r²SCAN+rVV10": -3.32, "r²SCAN": -3.32, "PBEsol": -2.76, "LDA": -3.1, "HSE06": -3.14, "methods_agree_on_the_sign": "yes"}, "the wurtzite phase's last filled and first empty levels, in eV": {"HSE06": [1.32, -1.82]}}, "phases": {"wurtzite": {"search": "PET-MAD relaxed 51 starts, of which 51 kept this phase, and r²SCAN+rVV10 refined 2.", "r²SCAN+rVV10": {"a_A": 3.164, "c_A": 5.029, "c_over_a": 1.59, "mean_u": 0.3833, "least_and_most_buckling_of_a_column_A": [0.46, 0.67], "volume_per_cation_site_A3": 21.79, "by_element": {"Al": {"coordination": 3.9, "bond_A": 1.89, "bader_charge_e": 2.5}, "Zn": {"coordination": 3.9, "bond_A": 2.023, "bader_charge_e": 1.11}, "Ti": {"coordination": 3.9, "bond_A": 1.92, "bader_charge_e": 2.04}, "N": {"coordination": 3.9, "bond_A": 1.911, "bader_charge_e": -2.19}}}, "r²SCAN": {"a_A": 3.168, "c_A": 5.039}, "PBEsol": {"a_A": 3.168, "c_A": 5.03}, "LDA": {"a_A": 3.142, "c_A": 4.985}, "gap_eV": {"r²SCAN+rVV10": 1.57, "r²SCAN": 1.58, "PBEsol": 1.35, "LDA": 1.32, "HSE06": 2.49}}, "layered hexagonal (held flat)": {"r²SCAN+rVV10": {"a_A": 3.342, "c_A": 4.239, "c_over_a": 1.269, "mean_u": 0.5, "least_and_most_buckling_of_a_column_A": [0.0, 0.0], "volume_per_cation_site_A3": 20.5, "by_element": {"Al": {"coordination": 4.5, "bond_A": 1.949, "bader_charge_e": 2.52}, "Zn": {"coordination": 4.6, "bond_A": 2.067, "bader_charge_e": 1.16}, "Ti": {"coordination": 4.6, "bond_A": 1.978, "bader_charge_e": 2.06}, "N": {"coordination": 4.5, "bond_A": 1.969, "bader_charge_e": -2.22}}}, "r²SCAN": {"a_A": 3.346, "c_A": 4.248}, "PBEsol": {"a_A": 3.348, "c_A": 4.238}, "LDA": {"a_A": 3.322, "c_A": 4.196}, "gap_eV": {"r²SCAN+rVV10": 0.35, "r²SCAN": 0.37, "PBEsol": 0.18, "LDA": 0.14, "HSE06": 1.23}, "last_filled_and_first_empty_levels'_shifts_from_the_wurtzite_phase_eV": {"HSE06": [0.84, -0.42]}}, "rock salt": {"search": "PET-MAD relaxed 51 starts, of which 51 kept this phase, and r²SCAN+rVV10 refined 2.", "r²SCAN+rVV10": {"a_A": 4.123, "volume_per_cation_site_A3": 17.52, "by_element": {"Al": {"coordination": 5.9, "bond_A": 2.038, "bader_charge_e": 2.54}, "Ti": {"coordination": 5.7, "bond_A": 2.052, "bader_charge_e": 2.1}, "Zn": {"coordination": 5.9, "bond_A": 2.133, "bader_charge_e": 1.21}, "N": {"coordination": 5.8, "bond_A": 2.053, "bader_charge_e": -2.24}}}, "r²SCAN": {"a_A": 4.129}, "PBEsol": {"a_A": 4.127}, "LDA": {"a_A": 4.091}, "gap_eV": {"r²SCAN+rVV10": 1.02, "r²SCAN": 1.05, "PBEsol": 0.76, "LDA": 0.7, "HSE06": 1.95}, "last_filled_and_first_empty_levels'_shifts_from_the_wurtzite_phase_eV": {"HSE06": [0.22, -0.31]}}, "zinc blende": {"search": "PET-MAD relaxed 51 starts, of which 51 kept this phase, and r²SCAN+rVV10 refined 2.", "r²SCAN+rVV10": {"a_A": 4.435, "volume_per_cation_site_A3": 21.81, "by_element": {"Al": {"coordination": 4.0, "bond_A": 1.891, "bader_charge_e": 2.49}, "Ti": {"coordination": 4.0, "bond_A": 1.919, "bader_charge_e": 2.02}, "Zn": {"coordination": 3.9, "bond_A": 2.023, "bader_charge_e": 1.08}, "N": {"coordination": 3.9, "bond_A": 1.912, "bader_charge_e": -2.18}}}, "r²SCAN": {"a_A": 4.442}, "PBEsol": {"a_A": 4.439}, "LDA": {"a_A": 4.402}, "gap_eV": {"r²SCAN+rVV10": 1.94, "r²SCAN": 1.96, "PBEsol": 1.67, "LDA": 1.65, "HSE06": 2.76}, "last_filled_and_first_empty_levels'_shifts_from_the_wurtzite_phase_eV": {"HSE06": [-0.32, -0.05]}}}, "r²SCAN+rVV10_structure_of_the_wurtzite_phase": {"cell_A": [[9.491, 0.0, 0.0], [0.0, 10.959, 0.0], [0.0, 0.0, 10.058]], "fractional_positions": {"Al": "0.9958 0.0026 0.9997; 0.1655 0.2458 0.0021; 0.0032 0.1636 0.2514; 0.9959 0.0030 0.5035; 0.1664 0.2466 0.5048; 0.9998 0.1673 0.7501; 0.1647 0.4124 0.7465; 0.9966 0.6700 0.2557; 0.1648 0.9244 0.2511; 0.9986 0.4986 0.5084; 0.9930 0.6676 0.7449; 0.1648 0.9233 0.7488; 0.3304 0.1647 0.2518; 0.5008 0.4099 0.2508; 0.5009 0.2457 0.5032; 0.3337 0.4981 0.0008; 0.5040 0.7516 0.9923; 0.5017 0.9249 0.2549; 0.5068 0.7560 0.5033; 0.5008 0.9164 0.7499; 0.8339 0.2447 0.9961; 0.6657 0.1624 0.2531; 0.6671 0.0000 0.5008; 0.8335 0.2451 0.5030; 0.6665 0.1643 0.7462; 0.8307 0.4140 0.7469; 0.6636 0.4992 0.9945; 0.8325 0.9232 0.2548; 0.6681 0.4989 0.5047; 0.8319 0.7548 0.5027; 0.6679 0.6671 0.7507; 0.8329 0.9197 0.7509", "Zn": "0.1677 0.4093 0.2543; 0.3406 0.9974 0.0014; 0.3393 0.0045 0.5040; 0.3344 0.1624 0.7473; 0.5038 0.4127 0.7477; 0.3370 0.6716 0.7488; 0.6670 0.9965 0.0003; 0.8252 0.7578 0.9980", "Ti": "0.0000 0.4989 0.9933; 0.1631 0.7549 0.9951; 0.1655 0.7548 0.5014; 0.4993 0.2476 0.9950; 0.3351 0.6680 0.2384; 0.3333 0.4965 0.5013; 0.8361 0.4127 0.2486; 0.6701 0.6685 0.2470", "N": "0.9982 0.0006 0.1908; 0.1640 0.2407 0.1883; 0.9989 0.1669 0.4399; 0.1615 0.4177 0.4532; 0.9989 0.0037 0.6899; 0.1548 0.2533 0.6896; 0.0000 0.1685 0.9409; 0.1692 0.4150 0.9410; 0.9928 0.5088 0.1871; 0.1591 0.7531 0.1942; 0.9963 0.6632 0.4443; 0.1507 0.9128 0.4378; 0.9973 0.5001 0.6968; 0.1524 0.7560 0.6887; 0.0039 0.6611 0.9343; 0.1557 0.9153 0.9388; 0.3327 0.9982 0.2059; 0.5019 0.2474 0.1938; 0.3323 0.1803 0.4373; 0.5073 0.4154 0.4391; 0.3325 0.9865 0.6979; 0.5104 0.2443 0.6848; 0.3314 0.1743 0.9510; 0.4977 0.4196 0.9538; 0.3436 0.5017 0.1928; 0.5036 0.7549 0.1891; 0.3398 0.6703 0.4344; 0.5127 0.9116 0.4382; 0.3229 0.4976 0.6842; 0.5118 0.7513 0.6863; 0.3323 0.6659 0.9614; 0.5023 0.9060 0.9339; 0.6682 0.0011 0.2029; 0.8341 0.2470 0.1894; 0.6693 0.1673 0.4404; 0.8354 0.4152 0.4406; 0.6687 0.9999 0.6886; 0.8341 0.2502 0.6908; 0.6702 0.1748 0.9349; 0.8303 0.4139 0.9419; 0.6673 0.4956 0.1903; 0.8348 0.7540 0.2059; 0.6694 0.6643 0.4383; 0.8349 0.9178 0.4439; 0.6792 0.5059 0.6879; 0.8321 0.7519 0.6902; 0.6591 0.6588 0.9405; 0.8438 0.9224 0.9338"}}, "run_times": ["one phase's search with PET-MAD, and its r²SCAN+rVV10 relaxations in our DFT code, 6 runs (96 atoms): 71 to 194 s each on 8 vCPUs (AMD EPYC).", "one route's r²SCAN+rVV10 relaxations and elastic bands in our DFT code, with starts and steps from PET-MAD (96 atoms): 517 s on 8 vCPUs (AMD EPYC).", "r²SCAN+rVV10 single points in our DFT code, with a search for lower electronic states and Bader charges (96 atoms): 315 s on 16 vCPUs (AMD EPYC).", "the phases, bands and saddle relaxed again in r²SCAN, in our DFT code, with steps from PET-MAD (96 atoms): 621 s on 8 vCPUs (Intel Xeon).", "r²SCAN single points in our DFT code, with a search for lower electronic states (96 atoms): 1,140 s on 16 vCPUs (Intel Xeon).", "the phases, bands and saddle relaxed again in PBEsol, in our DFT code, with steps from PET-MAD (96 atoms): 520 s on 8 vCPUs (Intel Xeon).", "PBEsol single points in our DFT code, with a search for lower electronic states (96 atoms): 552 s on 16 vCPUs (Intel Xeon).", "the phases, bands and saddle relaxed again in LDA, in our DFT code, with steps from PET-MAD (96 atoms): 311 s on 8 vCPUs (AMD EPYC).", "LDA single points in our DFT code, with a search for lower electronic states (96 atoms): 117 s on 16 vCPUs (AMD EPYC).", "HSE06 single points in our DFT code, with a search for lower electronic states (96 atoms): 3,422 s on 16 vCPUs (Intel Xeon)."]}